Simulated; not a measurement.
{"formula": "Cs2RbHgF6", "space_group": "Fm-3m", "property": "relaxed structure and formation energy", "method": {"name": "r²SCAN", "program": "dft", "known_error": "On oxides and halides in our tests, it missed measured formation enthalpies by 0.07 eV per atom and volumes by 1% on average. Its competing phases and elements may have used any of our builds. Put on one zero, their energies agreed within 0.13 meV per atom in nine of ten, but about one magnetic run in fifty ended in another state."}, "notes": ["A learned potential took the relaxation's first steps, and DFT finished it. No distortion of lower symmetry was looked for, except any that an order of spins or orbitals brings, so the crystal may be unstable against one.", "The values with spin–orbit coupling rest on a further run, with no atom moved and the spins started along c. All the others leave it out.", "The hull is built from a list of measured and predicted phases of these elements, in the same method. Most of those were relaxed by a learned potential and then loosely by DFT, which in a few left the potential's cell as it was.", "The states at the Fermi level are averaged over about 0.1 eV.", "The formation energy is relative to bcc Cs, bcc Rb, solid Hg and F₂ molecules.", "Without a U, r²SCAN can turn an insulating oxide or halide with moments into a metal.", "r²SCAN can give a metal moments that are too large, or that the real one lacks, and can choose the wrong order."], "caution": "Some of these results are doubtful; see the notes after them.", "structure": {"cell": {"a": 9.563}, "sites": [["Cs", "8c", 0.25, 0.25, 0.25], ["Rb", "4a", 0, 0, 0], ["Hg", "4b", 0.5, 0.5, 0.5], ["F", "24e", 0.2727, 0, 0]], "relaxed_in": "r²SCAN", "before_relaxation": {"source": "a calculated one from the Alexandria database", "space_group": "Fm-3m", "cell": {"a": 9.751}, "sites": [["Cs", "8c", 0.25, 0.25, 0.25], ["Rb", "4a", 0, 0, 0], ["Hg", "4b", 0.5, 0.5, 0.5], ["F", "24e", 0.2723, 0, 0]]}}, "values": {"formation_energy_eV_per_atom": -2.327, "energy_above_hull_meV_per_atom": 14, "cohesive_energy_eV_per_atom": 3.11, "band_gap_eV": 0.0, "states_at_fermi_level_per_eV_per_atom": 0.63, "unenhanced_sommerfeld_coefficient_mJ_per_K2_per_mol_of_atoms": 1.48, "density_g_per_cm3": 5.06, "volume_Å3_per_atom": 21.86, "magnetic_order": "ferromagnetic", "kind_of_order_is_decided_in_this_method": false, "net_moment_μB_per_formula_unit": 1.0, "formation_energy_with_spin_orbit_eV_per_atom": -2.331, "band_gap_with_spin_orbit_eV": 0.0, "states_at_fermi_level_with_spin_orbit_per_eV_per_atom": 0.65, "dimensions_of_bonding": 3, "is_polar": false, "nearest_neighbours_Å": {"Hg–F": 2.17, "Rb–F": 2.61, "Cs–F": 3.39}, "neighbours": {"Cs": "12 F at 3.39 Å [CsF₁₂ cuboctahedron]", "Rb": "6 F at 2.61 Å [RbF₆ octahedron]", "Hg": "6 F at 2.17 Å [HgF₆ octahedron]", "F": "1 Hg at 2.17 Å, 1 Rb at 2.61 Å and 4 Cs at 3.39 Å"}, "lowest_mixture_of_other_formulas": [{"formula": "Cs2HgF5", "space_group": "Pnma", "share_of_atoms": 0.8, "formation_energy_eV_per_atom": -2.209, "structure_is_by_analogy": true}, {"formula": "RbF", "space_group": "Fm-3m", "share_of_atoms": 0.2, "formation_energy_eV_per_atom": -2.87, "structure_is_from": "the Materials Project"}], "energy_above_that_mixture_meV_per_atom": 14}, "notes_on_the_results": {"notes": ["Another structure of this formula, one from Alexandria in space group I4/mmm, lies 6 meV per atom below the crystal. That structure has a formation energy of −2.333 eV per atom and 22.0 Å³ per atom, and is listed with 20 atoms in its primitive cell. On its own mesh of k-points, that structure's gap is 0.3 eV in r²SCAN (a full calculation may find another magnetic order, and a gap that differs by about 1 eV).", "The magnetic order is undecided, since the lowest states are too close to rank with confidence.", "The Hg ions lie on a symmetry axis and, by a rough count from the net moment, may have their d level partly filled. Uniform strains that split it led to no clearly lower state, but no run started from a Jahn–Teller distortion that alternates from ion to ion. So r²SCAN could have missed a gap that needs such a distortion, or an order of the orbitals or charges."]}, "run_times": {"relaxation_and_ground_state": ["The learned potential PET-MAD, first guess at the structure, which DFT may not use (10 atoms): 11 s on 4 vCPUs (AMD EPYC).", "r²SCAN single point, 11 runs: from 7 s (10 atoms, 5×5×5 k-mesh, light settings) to 20 s (20 atoms, 64 k-points, spin-polarised, light settings) on 4 vCPUs (Intel Xeon), summing to 2.2 min.", "r²SCAN single point, 3 runs (spin-polarised): from 5 s (20 atoms, 64 k-points, light settings) to 21 s (40 atoms, 64 k-points, light settings) on 16 vCPUs (Intel Xeon), summing to 44 s.", "r²SCAN relaxation (10 atoms, 6×6×6 k-mesh, spin-polarised, 4 steps): 14 s on 16 vCPUs (Intel Xeon).", "r²SCAN single point with band energies (10 atoms, 432 k-points, bands at 45 k-points, spin-polarised): 7 s on 16 vCPUs (Intel Xeon).", "r²SCAN single point with band energies (10 atoms, 432 k-points, bands at 11 k-points, spin-polarised): 18 s on 4 vCPUs (Intel Xeon).", "r²SCAN single point with density of states (10 atoms, 5×5×5 k-mesh, 10×10×10 k-mesh for the density of states, spin-polarised): 11 s on 16 vCPUs (Intel Xeon).", "r²SCAN+SOC single point with density of states (10 atoms, 5×5×5 k-mesh, 10×10×10 k-mesh for the density of states): 29 s on 16 vCPUs (Intel Xeon).", "Together these used 39 vCPU-minutes."]}}